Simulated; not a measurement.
{"material": "amorphous SiO₂/largely crystalline HfO₂ with an oxide layer of 50% Al and 50% Mg", "family": "dipole layers between amorphous silica and largely crystalline hafnia", "design": {"dopant": "Al", "codopant": "Mg", "share": 50}, "added_cations_1e14_per_cm2": {"Al": 3.63, "Mg": 3.63}, "method": "Learned potentials made this structure. NEP89 quenched the two films, and PET-MAD relaxed them, and then, with every mass set to 25 u, melted the middle of the stack at 5000 K, held it at 3200 K for 4.5 ps, cooled it to 1400 K in 9 ps and then to 100 K, and relaxed it. r²SCAN at 500 eV (PAW, Γ point, dipole correction) then relaxed it for up to 12 steps, towards 0.12 eV/Å. Atoms tagged 0 stayed where the potentials put them, and those tagged 2 moved as one body. The undoped stacks' and crystalline oxides' values were calculated beforehand in the DFT code, with the same PAW files. A threshold shift is the vacuum step of a blank, which is the same stack with a layer of HfO₂, less this stack's.", "check_against_measurements": "This method missed its check: for six elements, differences between mean shifts were 0.32 V off, where 0.25 was allowed and predicting no change gives 0.44. That supports a large change's direction, and not its size. The other quantities are unchecked. Measured with Al alone, in other stacks: +40 mV for each 10¹⁴/cm² (Suarez-Segovia et al., IEEE Electron Device Letters), and +0.12 V for 0.56 nm of its oxide (Zheng et al., IEEE Transactions on Electron Devices, 2022).", "limits": "There is no silicon channel, gate metal or fixed charge, and the layer was put at the interface by hand. The potentials have no explicit long-range electrostatics. PET-MAD's energies favour large dipoles more than r²SCAN's do, so it probably exaggerates differences between layers. The slab's free faces can set its gap. The melt's height is fixed by an assumed volume for each oxide, which the added thickness mostly repeats.", "note": "This is one small glass. Its step scatters from glass to glass by 0.6 to 1.2 V, depending on the layer, so only the mean of many is a prediction. A state's shares are as the DFT code divides it among the atoms, and another division would give other shares.", "zero_of_the_shifts": "The blank only adds HfO₂ to HfO₂, which should shift nothing, yet its vacuum step lies 0.26 ± 0.05 V from that of the stack with no layer, for an unknown cause. So the zero of these shifts is unsure by about that much, and those from the blank were mostly more negative than the measured ones.", "threshold_shift_of_all_cells_V": {"mean": -0.264, "standard_error": 0.083, "cells": 128, "mean_from_the_stack_with_no_layer": 0.0}, "r2SCAN": {"vacuum_step_hafnia_less_silica_eV": 0.234, "slab_gap_eV": 3.571, "highest_filled_state_shares": {"Si": 0.0, "O": 0.95, "Hf": 0.05, "Al": 0.0, "Mg": 0.0}, "lowest_empty_state_shares": {"Si": 0.01, "O": 0.37, "Hf": 0.61, "Al": 0.0, "Mg": 0.0}, "threshold_shift_V": -1.762, "largest_force_left_eV_per_angstrom": 0.072, "dopants": {"Al": {"effective_coordination_number": 4.49, "oxygen_bond_angstrom": 1.829, "share_of_its_oxygens_on_Si": 0.14, "share_of_its_oxygens_on_Hf": 0.79}, "Mg": {"effective_coordination_number": 4.58, "oxygen_bond_angstrom": 2.047, "share_of_its_oxygens_on_Si": 0.65, "share_of_its_oxygens_on_Hf": 0.41}}, "Si_O_Si_bridges": 41, "oxygens_on_one_Si": 14, "O_O_bonds": 0}, "structure_from_the_learned_potentials": {"cell_angstrom": [10.5, 10.5, 28.0], "elements": "Si O O O O O O O O O Si O Si O O Si Si Si O O O O Si O O O O O Si O O Si O O O Si Si O O O O O O O O Si O Si O O Si Si Si O Si Si Si Si O O Si O O Si O O O Si O O Si O O O Hf Hf Hf O O Hf Hf O O O O Hf O O O Hf O O Hf O O O Hf O O Hf Hf Hf O Hf O O O O Hf O Hf O O O Hf Hf O O O O Hf O Hf O Hf O O O O Hf O O O O O O O Hf O O O O Hf Hf O Al O O O O Al Mg Mg O Al O O Mg Mg O O Al", "tags": "101111111000101100001001001001001111110001001000101111111000110011000111211211111111222211121212121221211221222221112122212122121222112111211222111111111111111111", "positions_angstrom": [[8.662, 4.992, 12.188], [1.604, 3.578, 8.474], [9.076, 1.51, 9.642], [9.545, 1.631, 12.377], [9.378, 8.677, 13.413], [8.023, 9.655, 9.666], [6.788, 0.647, 11.437], [7.12, 5.322, 12.442], [5.385, 9.244, 10.292], [5.848, 6.997, 8.837], [1.526, 3.075, 6.941], [8.261, 9.441, 5.209], [9.58, 2.414, 10.892], [1.726, 1.472, 6.875], [9.552, 6.273, 11.653], [10.044, 6.639, 10.141], [8.939, 3.014, 5.856], [4.393, 4.19, 6.883], [9.164, 0.213, 7.333], [5.529, 4.785, 5.824], [4.38, 1.126, 10.31], [5.599, 0.946, 6.038], [9.341, 0.075, 5.715], [3.64, 1.831, 15.117], [7.541, 5.536, 7.394], [2.897, 3.779, 6.277], [9.286, 4.425, 13.56], [0.413, 10.182, 5.453], [8.28, 0.438, 8.653], [2.701, 4.383, 10.792], [4.138, 5.215, 8.116], [7.196, 8.347, 5.842], [0.396, 5.344, 9.702], [7.126, 8.538, 11.996], [2.731, 9.568, 9.959], [10.347, 1.631, 13.878], [1.884, 8.548, 8.997], [6.48, 2.264, 14.659], [1.435, 9.415, 7.693], [3.192, 10.084, 5.805], [8.231, 4.339, 5.152], [0.566, 0.251, 14.104], [5.116, 2.912, 7.578], [6.744, 0.899, 8.368], [8.593, 6.805, 9.402], [7.1, 5.345, 5.834], [7.702, 2.66, 6.879], [7.386, 6.855, 8.338], [3.03, 7.46, 8.533], [7.171, 6.848, 5.154], [1.346, 4.066, 9.96], [4.291, 6.542, 9.007], [5.225, 1.345, 11.697], [8.684, 3.741, 11.091], [4.208, 10.165, 9.624], [7.804, 8.823, 13.55], [6.869, 9.638, 10.804], [1.708, 10.411, 6.437], [7.702, 8.119, 7.371], [9.097, 1.572, 5.064], [7.042, 6.553, 15.552], [2.044, 6.244, 12.497], [4.488, 10.1, 8.034], [6.295, 1.896, 7.176], [0.575, 7.89, 9.758], [0.62, 2.848, 10.741], [5.653, 8.899, 5.86], [4.717, 10.113, 6.425], [10.487, 3.394, 6.367], [5.652, 2.788, 12.14], [3.298, 5.579, 11.727], [4.19, 6.474, 10.645], [4.615, 5.973, 22.936], [0.841, 6.042, 19.106], [4.322, 5.116, 16.642], [6.054, 9.476, 21.409], [9.772, 4.244, 15.469], [1.139, 2.475, 19.34], [9.192, 8.377, 18.343], [10.391, 9.957, 17.582], [2.386, 7.562, 18.892], [4.652, 0.396, 12.872], [6.247, 2.594, 19.315], [3.304, 5.79, 18.302], [2.174, 5.975, 22.885], [0.804, 2.475, 21.404], [9.866, 9.475, 22.936], [4.939, 0.726, 21.118], [1.392, 0.773, 16.998], [2.094, 2.456, 16.062], [8.65, 5.876, 18.392], [10.188, 7.725, 21.121], [2.216, 6.241, 14.495], [4.94, 7.724, 21.122], [1.408, 7.881, 17.193], [10.19, 4.226, 21.12], [5.119, 0.656, 14.796], [2.174, 2.475, 22.877], [3.704, 6.904, 15.735], [8.72, 4.224, 22.513], [6.057, 2.475, 21.414], [7.272, 4.339, 18.728], [9.866, 5.974, 22.936], [7.322, 7.661, 18.771], [3.687, 8.678, 17.963], [4.94, 4.224, 21.122], [2.215, 0.723, 20.922], [8.59, 6.04, 15.768], [0.805, 5.976, 21.41], [2.174, 9.479, 22.882], [3.467, 4.222, 22.51], [7.425, 2.478, 22.892], [7.468, 4.22, 20.929], [3.342, 3.248, 17.637], [1.802, 4.21, 18.725], [10.02, 6.902, 17.204], [7.467, 0.73, 20.929], [5.934, 0.999, 16.934], [7.466, 7.725, 20.928], [4.615, 9.474, 22.933], [3.468, 0.723, 22.507], [4.044, 0.854, 18.474], [6.054, 5.974, 21.412], [6.212, 5.958, 19.284], [3.469, 7.723, 22.511], [7.424, 9.478, 22.882], [6.138, 9.272, 18.998], [2.217, 4.226, 20.923], [1.11, 9.51, 19.243], [8.719, 7.724, 22.512], [9.868, 2.473, 22.933], [10.188, 0.724, 21.118], [4.404, 9.668, 15.928], [2.969, 4.486, 15.335], [4.615, 2.472, 22.936], [0.5, 5.912, 15.452], [9.04, 1.961, 14.811], [7.719, 1.814, 16.382], [7.425, 5.976, 22.884], [5.771, 3.859, 17.347], [8.403, 3.567, 16.981], [2.217, 7.724, 20.927], [0.804, 9.475, 21.408], [8.72, 0.724, 22.512], [8.885, 0.662, 17.429], [0.255, 9.063, 14.448], [7.238, 10.23, 14.115], [4.412, 5.456, 12.901], [1.888, 8.334, 14.672], [0.791, 2.849, 14.44], [3.053, 8.499, 16.18], [5.93, 6.786, 12.423], [2.199, 0.786, 18.975], [5.982, 5.371, 15.224], [4.952, 9.989, 17.805], [6.63, 7.365, 16.875], [9.95, 8.766, 15.998], [7.597, 1.524, 13.187], [5.811, 4.106, 13.564], [6.976, 7.557, 14.224], [0.737, 3.854, 16.986], [5.001, 2.285, 18.056]]}, "structure_after_r2SCAN": {"cell_angstrom": [10.5, 10.5, 28.0], "elements": "Si O O O O O O O O O Si O Si O O Si Si Si O O O O Si O O O O O Si O O Si O O O Si Si O O O O O O O O Si O Si O O Si Si Si O Si Si Si Si O O Si O O Si O O O Si O O Si O O O Hf Hf Hf O O Hf Hf O O O O Hf O O O Hf O O Hf O O O Hf O O Hf Hf Hf O Hf O O O O Hf O Hf O O O Hf Hf O O O O Hf O Hf O Hf O O O O Hf O O O O O O O Hf O O O O Hf Hf O Al O O O O Al Mg Mg O Al O O Mg Mg O O Al", "tags": "101111111000101100001001001001001111110001001000101111111000110011000111211211111111222211121212121221211221222221112122212122121222112111211222111111111111111111", "positions_angstrom": [[8.517, 5.031, 12.087], [1.604, 3.578, 8.474], [9.057, 1.543, 9.594], [9.385, 1.71, 12.311], [9.224, 8.741, 13.305], [7.999, 9.666, 9.664], [6.704, 0.706, 11.357], [6.981, 5.416, 12.258], [5.314, 9.281, 10.264], [5.848, 6.997, 8.837], [1.526, 3.075, 6.941], [8.261, 9.441, 5.209], [9.494, 2.48, 10.839], [1.726, 1.472, 6.875], [9.513, 6.271, 11.639], [10.037, 6.651, 10.144], [8.939, 3.014, 5.856], [4.393, 4.19, 6.883], [9.164, 0.213, 7.333], [5.529, 4.785, 5.824], [4.317, 1.197, 10.192], [5.599, 0.946, 6.038], [9.341, 0.075, 5.715], [3.443, 1.928, 14.986], [7.541, 5.536, 7.394], [2.897, 3.779, 6.277], [9.002, 4.392, 13.48], [0.413, 10.182, 5.453], [8.28, 0.438, 8.653], [2.676, 4.372, 10.77], [4.138, 5.215, 8.116], [7.196, 8.347, 5.842], [0.398, 5.374, 9.673], [7.012, 8.586, 11.937], [2.686, 9.595, 9.954], [10.17, 1.692, 13.813], [1.87, 8.552, 9.001], [6.298, 2.336, 14.545], [1.435, 9.415, 7.693], [3.192, 10.084, 5.805], [8.231, 4.339, 5.152], [0.417, 0.322, 13.995], [5.116, 2.912, 7.578], [6.744, 0.899, 8.368], [8.6, 6.813, 9.383], [7.1, 5.345, 5.834], [7.702, 2.66, 6.879], [7.386, 6.855, 8.338], [3.024, 7.48, 8.517], [7.171, 6.848, 5.154], [1.313, 4.078, 9.951], [4.283, 6.555, 8.991], [5.152, 1.445, 11.577], [8.603, 3.819, 10.947], [4.149, 10.202, 9.603], [7.654, 8.881, 13.484], [6.797, 9.686, 10.759], [1.708, 10.411, 6.437], [7.702, 8.119, 7.371], [9.097, 1.572, 5.064], [6.846, 6.617, 15.459], [1.94, 6.29, 12.375], [4.488, 10.1, 8.034], [6.295, 1.896, 7.176], [0.563, 7.906, 9.761], [0.545, 2.894, 10.737], [5.653, 8.899, 5.86], [4.717, 10.113, 6.425], [10.487, 3.394, 6.367], [5.595, 2.887, 11.995], [3.222, 5.603, 11.683], [4.14, 6.495, 10.618], [4.333, 6.062, 22.786], [0.587, 6.14, 18.937], [4.112, 5.199, 16.535], [5.772, 9.566, 21.26], [9.565, 4.322, 15.391], [0.881, 2.567, 19.182], [8.944, 8.461, 18.191], [10.146, 10.054, 17.452], [2.165, 7.645, 18.757], [4.528, 0.522, 12.741], [5.986, 2.68, 19.169], [3.072, 5.87, 18.181], [1.891, 6.064, 22.735], [0.521, 2.565, 21.254], [9.583, 9.564, 22.786], [4.657, 0.815, 20.968], [1.15, 0.868, 16.85], [1.893, 2.533, 15.948], [8.405, 5.97, 18.292], [9.906, 7.815, 20.972], [2.012, 6.307, 14.391], [4.658, 7.814, 20.973], [1.207, 7.942, 17.047], [9.907, 4.315, 20.97], [4.914, 0.746, 14.686], [1.891, 2.565, 22.728], [3.506, 6.972, 15.61], [8.437, 4.313, 22.363], [5.774, 2.564, 21.265], [7.027, 4.434, 18.607], [9.583, 6.064, 22.786], [7.08, 7.753, 18.646], [3.459, 8.761, 17.825], [4.657, 4.313, 20.972], [1.933, 0.812, 20.773], [8.391, 6.115, 15.68], [0.522, 6.065, 21.26], [1.891, 9.568, 22.733], [3.185, 4.312, 22.361], [7.142, 2.567, 22.742], [7.185, 4.31, 20.779], [3.117, 3.337, 17.523], [1.568, 4.3, 18.599], [9.812, 6.979, 17.12], [7.185, 0.82, 20.779], [5.708, 1.054, 16.795], [7.184, 7.814, 20.778], [4.332, 9.564, 22.784], [3.185, 0.813, 22.358], [3.788, 0.936, 18.303], [5.771, 6.063, 21.262], [5.948, 6.036, 19.12], [3.186, 7.813, 22.362], [7.142, 9.568, 22.733], [5.89, 9.357, 18.853], [1.935, 4.316, 20.774], [0.857, 9.594, 19.088], [8.436, 7.814, 22.362], [9.585, 2.563, 22.783], [9.906, 0.814, 20.968], [4.18, 9.738, 15.775], [2.758, 4.567, 15.228], [4.332, 2.562, 22.787], [0.282, 5.99, 15.31], [8.856, 1.949, 14.752], [7.494, 1.904, 16.303], [7.142, 6.065, 22.735], [5.556, 3.902, 17.179], [8.198, 3.656, 16.871], [1.934, 7.814, 20.778], [0.522, 9.564, 21.258], [8.437, 0.814, 22.363], [8.638, 0.756, 17.355], [0.087, 9.139, 14.341], [7.068, 10.278, 14.043], [4.3, 5.49, 12.87], [1.704, 8.397, 14.54], [0.587, 2.936, 14.341], [2.841, 8.563, 16.053], [5.781, 6.858, 12.378], [1.945, 0.872, 18.837], [5.806, 5.434, 15.112], [4.715, 10.07, 17.661], [6.389, 7.444, 16.751], [9.752, 8.865, 15.872], [7.459, 1.571, 13.137], [5.71, 4.156, 13.473], [6.816, 7.609, 14.128], [0.53, 3.94, 16.854], [4.761, 2.357, 17.909]]}, "run_times": ["melt and quench of 2 cells with the learned potential PET-MAD, 64 runs (162 atoms): 2,383 to 5,736 s each on 4 vCPUs (AMD EPYC, Intel Xeon).", "r²SCAN relaxation, 128 runs (162 atoms): 90 to 1,083 s each on 16 vCPUs (AMD EPYC, Intel Xeon).", "HSE06 single point, 4 runs (162 atoms): 473 to 665 s each on 16 vCPUs (AMD EPYC, Intel Xeon)."]}